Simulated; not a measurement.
{"formula": "CoPt2", "space_group": "I4/mmm", "property": "electric field gradients and quadrupole couplings", "method": {"name": "r²SCAN", "program": "dft", "known_error": "These runs use the DFT code's usual PAW data, as the ground state did."}, "notes": ["The gradients are for atoms at rest. Vzz is the tensor's principal value of largest size. A coupling is the size of eQVzz/h, for the isotope's tabulated quadrupole moment Q (Stone, IAEA, INDC(NDS)-0833, 2021).", "Spin–orbit coupling is left out, which can move the gradients at and beside Pt. In our tests it moved some heavy elements' by next to nothing, and Bi's in Bi₂Se₃ by over half.", "We haven't compared a gradient at Pt with measurement, so the known error doesn't cover it.", "The gradients are those of the magnetic state, whose order, uneven filling of the orbitals or slight distortion can give a site a gradient or an asymmetry that the structure's symmetry forbids. Where it makes a site's atoms differ, the largest is given. An NQR line leaves out the hyperfine field of that order, which would split it.", "The remaining notes are on the crystal's structure and ground state.", "r²SCAN can give a metal moments that are too large, or that the real one lacks, and can choose the wrong order."], "caution": "Some of these results are doubtful; see the notes after them.", "values": {"sites": {"Co": {"Vzz_1e21_V_per_m2": -6.37, "asymmetry": 0.0, "isotope": "59Co", "quadrupole_coupling_size_MHz": 64.7, "highest_NQR_line_MHz": 13.9}, "Pt": {"Vzz_1e21_V_per_m2": 7.23, "asymmetry": 0.0, "Vzz_axis": "along c"}}}, "structure": {"cell": {"a": 2.715, "c": 11.409}, "sites": [["Co", "2a", 0, 0, 0], ["Pt", "4e", 0, 0, 0.3427]], "relaxed_in": "r²SCAN", "starting_structure": "a calculated one from the Alexandria database"}, "ground_state": {"method": "r²SCAN", "program": "dft", "energy_above_hull_meV_per_atom": 0, "magnetic_order": "ferromagnetic"}, "notes_on_the_results": {"notes": ["By Löwdin's projections in the DFT code, Pt's d orbitals hold 9.02 electrons, and dxy + dx²−y² − (dxz + dyz)/2 − dz² is −0.05, with z along the axis of Vzz. These counts move charge from anions to cations, so they compare only between sites with like neighbours, and to about 0.03 electron. A positive imbalance makes Vzz more positive, but uneven p orbitals, which aren't counted, often outweigh it.", "The gradient at Pt is what is left of large parts that cancel.", "At Co, a coarser mesh of k-points may change the gradient by up to a quarter, or by 0.04 × 10²¹ V/m² where it is small.", "The remaining notes are on the crystal's structure and ground state.", "The crystal's relaxation moved far from the starting structure.", "The crystal's relaxation began in space group C2/m with 6 atoms in the primitive cell, and ended within 0.03 Å of the higher symmetry of space group I4/mmm."]}, "run_times": {"this_property": ["r²SCAN single point with electric field gradients (6 atoms, 4,500 k-points, spin-polarised): 99 s on 16 vCPUs (Intel Xeon).", "r²SCAN single point with electric field gradients on a coarser k-mesh as a check (6 atoms, 2,304 k-points, spin-polarised): 1.9 min on 16 vCPUs (Intel Xeon).", "r²SCAN single point (6 atoms, 972 k-points, spin-polarised): 42 s on 16 vCPUs (AMD EPYC).", "Together these used 69 vCPU-minutes."]}}